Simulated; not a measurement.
{"formula": "GaCr3VTe8", "space_group": "R3m", "property": "band gap", "method": {"name": "HSE06, without phonons or spin–orbit coupling", "program": "dft", "known_error": "In our tests HSE06 left no gap in two magnets that are measured to have one of about 1 eV or more."}, "notes": ["The calculation keeps the crystal's symmetry, so it could miss a gap that needs orbitals or charges to order, or atoms to pair.", "The remaining notes are on the crystal's structure and ground state.", "r²SCAN+rVV10 can give a metal moments that are too large, or that the real one lacks, and can choose the wrong order."], "caution": "The crystal's structure or ground state is in some doubt; see the notes after the results.", "values": {"band_gap_eV": 0.0}, "structure": {"cell": {"a": 7.923, "c": 19.185}, "sites": [["Ga", "3a", 0, 0, 0], ["Cr", "9b", 0.1568, 0.8432, 0.4583], ["V", "3a", 0, 0, 0.6056], ["Te", "3a", 0, 0, 0.3743], ["Te", "3a", 0, 0, 0.8635], ["Te", "9b", 0.1505, 0.8495, 0.7075], ["Te", "9b", 0.1645, 0.8355, 0.2031]], "relaxed_in": "r²SCAN+rVV10", "starting_structure": "a calculated one, made by putting other elements into a structure from the Materials Project or the Crystallography Open Database and relaxing it with the learned potential PET-OMat"}, "ground_state": {"method": "r²SCAN+rVV10", "program": "dft", "energy_above_hull_meV_per_atom": 20, "band_gap_eV": 0.0, "band_gap_with_spin_orbit_eV": 0.0, "magnetic_order": "ferromagnetic"}, "notes_on_the_results": {"notes": ["It isn't counted as a half-metal in HSE06: the minority spin has a gap of 0.05 eV, but the Fermi level lies at or beyond its lower edge.", "The remaining notes are on the crystal's structure and ground state.", "The V ions lie on a symmetry axis and, by a rough count from the net moment, may have their d level partly filled, and no run started from a Jahn–Teller distortion that alternates from ion to ion. So r²SCAN+rVV10 could have missed a gap that needs such a distortion, or an order of the orbitals or charges.", "Spin–orbit coupling takes the ground state's density of states at the Fermi level from 0.15 to 0.26 per eV per atom."]}, "run_times": {"this_property": ["HSE06 single point with band energies (13 atoms, 50 k-points, bands at 7 k-points, spin-polarised): 16 min on 16 vCPUs (AMD EPYC).", "HSE06 single point with band energies (13 atoms, 50 k-points, bands at 7 k-points, spin-polarised): 12 min on 32 vCPUs (AMD EPYC).", "PBEsol+U single point, 7 runs (13 atoms, 2×2×2 k-mesh, spin-polarised): 10 to 27 s each on 4 vCPUs (AMD EPYC), summing to 2.0 min.", "PBEsol+U search for the lowest filling of the orbitals (13 atoms, 2×2×2 k-mesh, spin-polarised, light settings): 42 s on 4 vCPUs (AMD EPYC).", "Together these used 11 vCPU-hours."]}}